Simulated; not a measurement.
{"formula": "Mn2CrSe4", "space_group": "P-1", "property": "Bader charges", "method": {"name": "r²SCAN, with Bader's analysis of the density", "program": "our DFT code", "known_error": "In our tests on over 100 crystals, our DFT code's and VASP's mean charges of an element differed by 0.01 e in the median, and by about 0.3 e at most, in perchlorates, where our DFT code's match a calculation with all the electrons."}, "notes": ["A Bader charge is not an oxidation state: in a salt it's usually smaller, and in an alloy it also counts how the atoms share the space.", "Our own script averages the atoms' charges, and gives any maximum of the density on a bond between two like atoms of a non-metal or metalloid to those atoms.", "Electrons between the atoms, as in an electride, count as an atom's unless the density has a maximum there.", "The remaining notes are on the crystal's structure and ground state.", "Without a U, r²SCAN can turn an insulating sulfide or selenide with moments into a metal, as r²SCAN did GaV₄S₈ in our tests, though most such metals had no gap in HSE06 either.", "r²SCAN can give a metal moments that are too large, or that the real one lacks, and can choose the wrong order."], "caution": "The crystal's structure or ground state is in some doubt; see the notes after the results.", "structure": {"cell": {"a": 3.763, "b": 6.455, "c": 6.724, "alpha": 63.99, "beta": 74.96, "gamma": 86.47}, "sites": [["Mn", "2i", 0.2938, 0.302, 0.46], ["Cr", "1a", 0, 0, 0], ["Se", "2i", 0.1045, 0.4341, 0.776], ["Se", "2i", 0.3794, 0.0244, 0.263]], "relaxed_in": "r²SCAN", "starting_structure": "a calculated one from the Alexandria database"}, "values": {"mean_charges_e": {"Mn": 1.16, "Cr": 1.24, "Se": -0.89}, "mean_basin_volumes_Å3": {"Mn": 11.7, "Cr": 10.9, "Se": 26.8}}, "ground_state": {"method": "r²SCAN", "program": "our DFT code", "energy_above_hull_meV_per_atom": 58, "magnetic_order": "antiferromagnetic", "kind_of_order_is_decided_in_this_method": false}, "notes_on_the_results": {"notes": ["The remaining notes are on the crystal's structure and ground state.", "The crystal's relaxation began in space group C2/m with 7 atoms in the primitive cell, and didn't keep that symmetry.", "Another structure of this formula, one built by analogy with a form of Mn₂CrO₄, in space group Imma, lies 38 meV per atom below the crystal.", "The magnetic order is undecided, since the lowest states are too close to rank with confidence.", "Against the structure on which the magnetic orders were first compared, the lowest one's relaxation strains the crystal by up to 4.4% and shifts atoms by up to 0.11 Å."]}, "run_times": {"this_property": ["Our DFT code, r²SCAN single point with Bader charges (14 atoms, 336 k-points, spin-polarised): 92 s on 16 vCPUs (AMD EPYC)."]}}